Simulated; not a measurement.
{"formula": "AgHg2BSe4", "space_group": "I-4", "property": "Seebeck coefficient against doping and temperature", "of": {"carriers": "holes"}, "method": {"name": "Boltzmann equation at a constant relaxation time, on r²SCAN's bands with spin–orbit coupling and without rVV10", "program": "The DFT code and BoltzTraP2 26.3.1", "known_error": "In our tests on six undoped semimetals at 300 K, it had the wrong sign in four, and missed the measured coefficients by 9 to 177 μV/K. In later tests with the DFT code on ScAs and WSi₂, whose bands overlap by over 1 eV, it had the right signs, and missed their small coefficients by up to 7 μV/K. In our tests on 18 doped crystals with gaps under 1 eV in r²SCAN, it missed 76 measured coefficients by 24 μV/K in the median, and nine in ten by under 100."}, "notes": ["BoltzTraP2 interpolated the bands from 139 k-points that symmetry leaves distinct, and misses further points near the edges by about 3 meV.", "The undoped values hang on the gap, and the coefficient above all on the assumption that electrons and holes have the same relaxation time.", "Each mass is that of one parabolic band with as many holes and the same conductivity or Seebeck coefficient. Those are of the holes alone, and count the undoped crystal's own among them.", "The values without an axis are for grains of all orientations side by side.", "While one sign of carrier conducts, the coefficient depends on how the relaxation time changes with energy, and not on its length. The second set of values has scattering in proportion to the density of states, which in doped crystals missed measurements by more, nearly always falling short, and sometimes had the wrong sign.", "Doping only moves the Fermi level in the static crystal's bands, which is crude at 10²¹ per cm³. Phonon drag and polarons are left out, and whether the crystal can be so doped or so heated isn't calculated.", "The remaining notes are on the crystal's structure and ground state.", "r²SCAN+rVV10 puts Cu's and Ag's filled d levels too high, so such a compound's gap is typically 0.6 to 1.1 eV too narrow, and can close.", "With spin–orbit coupling a gap in r²SCAN+rVV10 is usually too narrow, so it needn't be nearer the real one than the gap without."], "caution": "Some of these results are doubtful; see the notes after them.", "structure": {"cell": {"a": 5.777, "c": 11.376}, "sites": [["Ag", "2a", 0, 0, 0], ["Hg", "2b", 0, 0, 0.5], ["Hg", "2c", 0, 0.5, 0.25], ["B", "2d", 0, 0.5, 0.75], ["Se", "8g", 0.1994, 0.2916, 0.8583]], "relaxed_in": "r²SCAN+rVV10", "starting_structure": "a calculated one from the Alexandria database"}, "values": {"net_doping_per_cm3": [1e+18, 1e+19, 1e+20, 1e+21], "seebeck_coefficient_microvolt_per_K": {"300 K": [106, 249, 152, 83], "600 K": [-82, 145, 268, 136], "900 K": [-78, -16, 278, 170]}, "seebeck_coefficient_with_scattering_by_density_of_states_microvolt_per_K": {"300 K": [-199, -68, 22, 21], "600 K": [-73, -132, -153, 19], "900 K": [-46, -65, -150, -68]}, "seebeck_coefficient_by_axis_microvolt_per_K": {"a": {"300 K": [69, 236, 164, 84], "600 K": [-90, 123, 277, 137], "900 K": [-84, -28, 275, 168]}, "c": {"300 K": [218, 274, 131, 80], "600 K": [-53, 207, 249, 135], "900 K": [-55, 22, 288, 174]}}, "conductivity_over_relaxation_time_1e18_per_ohm_m_s": {"300 K": [0.092, 0.42, 3.3, 30], "600 K": [0.76, 0.61, 3.1, 27], "900 K": [2.0, 1.7, 3.0, 23]}, "conductivity_over_relaxation_time_by_axis_1e18_per_ohm_m_s": {"a": {"300 K": [0.1, 0.42, 3.1, 34], "600 K": [0.9, 0.68, 3.2, 30], "900 K": [2.4, 1.9, 3.2, 25]}, "c": {"300 K": [0.068, 0.42, 3.6, 22], "600 K": [0.48, 0.48, 2.8, 21], "900 K": [1.3, 1.2, 2.5, 19]}}, "undoped_seebeck_coefficient_microvolt_per_K": {"300 K": -146, "600 K": -98, "900 K": -83}, "undoped_seebeck_coefficient_with_scattering_by_density_of_states_microvolt_per_K": {"300 K": -124, "600 K": -63, "900 K": -44}, "undoped_seebeck_coefficient_by_axis_microvolt_per_K": {"a": {"300 K": -154, "600 K": -103, "900 K": -89}, "c": {"300 K": -111, "600 K": -79, "900 K": -62}}, "undoped_conductivity_over_relaxation_time_1e18_per_ohm_m_s": {"300 K": 0.15, "600 K": 0.85, "900 K": 2.1}, "undoped_conductivity_over_relaxation_time_by_axis_1e18_per_ohm_m_s": {"a": {"300 K": 0.18, "600 K": 1.0, "900 K": 2.4}, "c": {"300 K": 0.084, "600 K": 0.53, "900 K": 1.4}}, "undoped_carriers_of_each_sign_per_cm3": {"300 K": 2.2e+17, "600 K": 2.2e+18, "900 K": 7.8e+18}, "fermi_level_below_the_valence_band_top_eV": {"300 K": [-0.04, 0.02, 0.11, 0.25], "600 K": [-0.14, -0.07, 0.05, 0.22], "900 K": [-0.23, -0.18, -0.03, 0.18]}, "conductivity_mass_in_electron_masses": {"300 K": [0.57, 0.68, 0.86, 0.94], "600 K": [0.86, 0.87, 0.92, 1.0], "900 K": [1.0, 1.0, 1.1, 1.2]}, "seebeck_mass_in_electron_masses": {"300 K": [0.54, 0.71, 1.3, 2.9], "600 K": [1.6, 1.6, 1.9, 2.7], "900 K": [2.1, 2.1, 2.2, 2.5]}, "highest_power_factor_over_relaxation_time_1e10_W_per_m_K2_s": {"300 K": 20, "600 K": 50, "900 K": 67}, "doping_at_that_power_factor_per_cm3": {"300 K": 1e+21, "600 K": 1e+21, "900 K": 1e+21}, "seebeck_coefficient_at_that_power_factor_microvolt_per_K": {"300 K": 83, "600 K": 136, "900 K": 170}, "with_a_coefficient_of_at_least_100_microvolt_per_K": {"highest_power_factor_over_relaxation_time_1e10_W_per_m_K2_s": {"300 K": 18}, "doping_at_that_power_factor_per_cm3": {"300 K": 6e+20}, "seebeck_coefficient_at_that_power_factor_microvolt_per_K": {"300 K": 101}}, "gap_of_these_bands_eV": 0.07}, "ground_state": {"method": "r²SCAN+rVV10", "program": "dft", "energy_above_hull_meV_per_atom": 49, "magnetic_order": "none"}, "notes_on_the_results": {"notes": ["The undoped crystal's own electrons and holes change the coefficient by 10 μV/K or more up to 10¹⁸ per cm³ at 300 K, up to 10¹⁹ at 600 K and up to 10²⁰ at 900 K, and the second set's often at heavier doping and lower temperature too. Those values, of which some even have their sign reversed, hang on the gap, and on giving electrons and holes the same relaxation time. r²SCAN usually makes a gap too narrow. HSE06 gives these bands a gap of 0.59 eV.", "The bands have a gap of 0.07 eV, against a gap of 0.13 eV without spin–orbit coupling. A narrow gap or an overlap can change much with the method, and these results with it.", "Within 0.3 eV of their top, the valence bands have maxima at Γ (one valley), at Γ (one valley, 0.10 eV lower), at the zone-boundary point k = (0.5, 0.5, 0.5) (2 valleys, in one spin–orbit branch, 0.16 eV lower), at the zone-boundary point k = (0.5, 0.5, 0) (2 valleys, in one spin–orbit branch, 0.18 eV lower) and further off at other points. Here k is in the reciprocal axes of the conventional cell. Valleys with a barrier of under 15 meV between them count as one. Where the coupling parts the spins, a valley that is named for a point may lie beside it.", "The highest power factor is sought among the dopings of 10¹⁷ to 10²¹ per cm³ that give the coefficient the carriers' own sign, and leave the Fermi level within 0.5 eV of the gap. At 300, 600 and 900 K it is still rising at one of those limits. At 300 K its coefficient is under 100 μV/K in size, so the carriers' own conduction of heat would leave a poor thermoelectric."]}, "run_times": {"this_property": ["r²SCAN single point, 2 runs (8 atoms): 8 s (4×4×4 k-mesh) and 18 s (200 k-points) on 4 vCPUs (AMD EPYC).", "r²SCAN single point with band energies, 3 runs (8 atoms, 128 k-points): from 11 s (bands at 3 k-points) to 29 s (bands at 97 k-points) on 4 vCPUs (AMD EPYC), summing to 53 s.", "r²SCAN+SOC single point with band energies, 4 runs (8 atoms, 5×5×5 k-mesh): from 11 s (bands at 3 k-points) to 34 s (bands at 113 k-points) on 16 vCPUs (AMD EPYC), summing to 77 s.", "BoltzTraP2, band interpolation and Boltzmann transport (8 atoms, 8 bands, 139 irreducible k-points): 9 s on 4 vCPUs (Intel Xeon).", "BoltzTraP2, band interpolation and search for valleys (8 atoms, 8 bands, 139 irreducible k-points): 9 s on 4 vCPUs (Intel Xeon).", "Together these used 27 vCPU-minutes."]}}